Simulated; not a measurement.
{"property": "adsorption energy", "adsorbate": "F", "adsorbate_name": "fluorine atom", "adsorbate_formula": "F", "surface": "bare Ru(0001)", "series": ["Adsorption of single atoms on bare Ru(0001), changing the element", "Adsorption of the radicals CH3, NH2, OH and F on bare Ru(0001), changing the element", "Adsorption of F on the close-packed faces of bare metals, changing the metal", "Adsorption of F on the metals, nitrides and oxides that meet in selective deposition, changing the surface", "Adsorption of F on Ru(0001), changing how the surface is ended"], "definition": "The energy of the slab with one adsorbate, less those of the relaxed clean slab and the free adsorbate, so that a negative one means binding. It has no zero-point, thermal or spin–orbit term.", "method": "Plane-wave PAW DFT, with a dipole correction and Gaussian smearing of 0.2 eV, extrapolated to none. r²SCAN+rVV10 relaxed the slabs at a cutoff of 570 eV with a shifted 2×2 mesh, and their energies are single points with a shifted 3×3 mesh. rev-vdW-DF2, vdW-DF2 and RPBE each relaxed the lowest structure and its references again, with no search of its own (so a looser form may be lower in it) and with the slab scaled to its own lattice, at 510 eV (570 for vdW-DF2). The free adsorbate is in a box, at Γ with 0.01 eV of smearing. The DFT code's cutoffs are the middle of a smooth edge, and its single points have its search for lower electronic states. The slab's runs have no spin, and that with the adsorbate was tested for a magnetic state.", "slab": "The slab was cut from the bulk crystal, with 4 atomic layers. The lowest 2 are held at the bulk's places. Its cell has 64 Ru, and one adsorbate on one side, which is 0.99 per nm².", "search": "The learned potential PET-MAD with D3 and another learned potential proposed poses from 128 starts and 20 further moves. DFT took a few steps in 5 trials, and went on to relax 3. The search didn't look for reactions with the surface or for sites beneath it, which may lie lower. Starts were put in contact, so a barrier may lie between the gas and a structure here.", "known_errors": "Against 21 measured energies of atoms, CH₃, CO and NO on late transition metals, most at a higher coverage than ours, r²SCAN+rVV10 failed our check. It missed them by 0.55 eV on average (23% of their mean), always binding too strongly, and changes between like cases by 0.14 eV (38%). The other methods' errors in the energies were 20% in rev-vdW-DF2, 8% in vdW-DF2 and 8% in RPBE. For CO and NO alone r²SCAN+rVV10's error was 51%, and it put CO on another site on 4 of 5 metals where it is measured on top. None of those adsorbates had F. Against the RPA on its own structures, on Cu, Ru, Mo and TiN, r²SCAN+rVV10 bound molecules more strongly by 0.42 eV on average (44%, in 38 cases), and atoms and radicals by 0.45 eV (12%, in 17). rev-vdW-DF2 did so by 21% and 13%. In 70 random cases, two searches that were at least as thorough as this one differed by over 0.05 eV in five (by up to 1.2 eV, or about 50%), and in a sixth only one of them found a minimum with the molecule whole. So a lower structure is missed in a few per cent or more. In 25 cases, 1.3 to 2 times the area moved the energy by 0.02 eV on average (1%), and 0.19 at most. On ten metallic faces two more held layers moved CO's and O's energies by 0.06 eV on average (2%), and by 0.13 at most.", "adsorption_energy_eV": {"r²SCAN+rVV10": -4.2, "rev-vdW-DF2": -4.28, "vdW-DF2": -4.03, "RPBE": -3.78}, "the_same_from_half_of_F2_eV": {"r²SCAN+rVV10": -3.34, "rev-vdW-DF2": -3.1, "vdW-DF2": -3.11, "RPBE": -2.79}, "in_r²SCAN+rVV10": {"geometry": {"about": "A bond here is a distance within 0.4 Å of the sum of two covalent radii, or 0.3 Å with H.", "binding": "It is bonded to 3 Ru of the surface, in a hollow with no atom of the next layer beneath it.", "bonds_to_the_surface": {"adsorbate F to surface Ru": {"ang": [2.23, 2.25, 2.25], "bond_index_ICOBI": [0.17, 0.16, 0.16]}}, "height_of_its_lowest_F_over_the_outermost_Ru_ang": 1.64, "largest_move_in_the_slab_but_for_H_ang": {"Ru": 0.03}, "shortest_distance_to_its_periodic_images_ang": 10.79}, "parts_of_the_energy_eV": {"straining_the_slab": 0.03, "joining_the_two_in_those_shapes": -4.23}, "rVV10's_term_within_the_whole_eV": -0.09, "bader_charges_e": {"net_on_the_adsorbate's_atoms": -0.67, "at_its_closest_bonds_before_and_after": {"surface Ru": [-0.06, 0.13]}}, "work_function_clean_and_covered_eV": [5.15, 5.26], "d_band_centre_of_the_clean_site_from_the_fermi_level_eV": {"Ru": -1.59}, "moments_muB": {"free_adsorbate": 1.0, "clean_slab": 0.0, "slab_with_the_adsorbate": 0.0, "of_which_on_the_adsorbate_by_hirshfeld": 0.0}, "vibrations": {"about": "Harmonic and unscaled. The slab is fixed but for atoms bonded to the adsorbate (unless 6.5 or more times as heavy as their partner), so some modes are partly the slab's. The zero-point change is with all of it fixed. The adsorbed list has only modes with over 12% of their kinetic energy on the adsorbate. Modes against the surface are rough, and those under 100 cm⁻¹ aren't listed.", "adsorbed_per_cm": [382], "change_of_zero_point_energy_on_adsorption_eV": 0.04}, "other_relaxed_structures": [{"binding": "It is bonded to 3 Ru of the surface, in a hollow with an atom of the next layer beneath it.", "closest_bonds": ["adsorbate F to surface Ru, 2.23 Å", "adsorbate F to surface Ru, 2.25 Å"], "energy_from_the_same_zero_eV": -4.13}, {"binding": "It is bonded to 1 Ru of the surface.", "closest_bonds": ["adsorbate F to surface Ru, 1.94 Å"], "energy_from_the_same_zero_eV": -3.96}], "structure": {"about": "In Å, from the slab's nearest atom, with z along the outward normal.", "cell_ang": [[10.788, 0.0, 0.0], [-5.394, 9.343, 0.0], [0.0, 0.0, 23.0]], "adsorbate": ["F 1.31 -0.76 1.63"], "nearest_atoms_of_the_slab": ["Ru 0.00 0.00 0.00", "Ru 2.67 0.00 -0.01", "Ru 1.33 -2.31 -0.01", "Ru -1.39 -2.34 -0.01", "Ru 1.34 2.38 -0.01", "Ru 4.06 -2.34 -0.01", "Ru -0.02 -1.55 -2.07", "Ru 1.34 0.79 -2.07", "Ru 2.69 -1.55 -2.07", "Ru -2.72 0.01 -0.01"]}}, "as_the_other_functionals_relaxed_it": {"rev-vdW-DF2": {"lattice_longer_by_percent": 0.5, "bond_from_its_F_to_Ru_ang": 2.25}, "vdW-DF2": {"lattice_longer_by_percent": 3.6, "bond_from_its_F_to_Ru_ang": 2.31}, "RPBE": {"lattice_longer_by_percent": 1.4, "bond_from_its_F_to_Ru_ang": 2.29}}, "orbital_levels_from_the_vacuum_eV": {"about": "An empty level within 1.2 eV of the vacuum is left out.", "r²SCAN+rVV10": {"free_adsorbate": {"highest_filled": -10.74, "lowest_empty": -8.07}}}, "runs_below": "They are those on the slab with its adsorbate, and any that ran out of memory. The references' had like inputs, and are left out with their warnings. The first steps were stopped after six on purpose, which the DFT code can call a failure.", "run_times": ["relaxations with a learned potential, and not DFT, 2 runs (65 atoms): 1 to 3 s each on one shared H100.", "anneals by molecular dynamics, and relaxations with a learned potential, and not DFT (65 atoms): 35 s on one shared H100.", "search for poses with the learned potential PET-MAD-S 1.6.0 and D3 (65 atoms): 322 s on 16 vCPUs (AMD EPYC).", "r²SCAN+rVV10 first steps from several poses in the DFT code, 2 runs (65 atoms): 102 to 314 s each on 8 vCPUs (AMD EPYC).", "r²SCAN+rVV10 forces at displaced structures, for vibrations, in the DFT code (65 atoms): 1,216 s on 8 vCPUs (AMD EPYC).", "r²SCAN+rVV10 single point (65 atoms): 575 s on 16 vCPUs (AMD EPYC).", "r²SCAN+rVV10 single point, 2 runs (65 atoms): 231 to 264 s each on 8 vCPUs (AMD EPYC).", "rev-vdW-DF2 relaxation (65 atoms): 54 s on 8 vCPUs (AMD EPYC).", "rev-vdW-DF2 single point (65 atoms): 53 s on 8 vCPUs (AMD EPYC).", "vdW-DF2 relaxation (65 atoms): 76 s on 8 vCPUs (AMD EPYC).", "vdW-DF2 single point (65 atoms): 72 s on 8 vCPUs (AMD EPYC).", "RPBE relaxation (65 atoms): 38 s on 8 vCPUs (AMD EPYC).", "RPBE single point (65 atoms): 55 s on 8 vCPUs (AMD EPYC)."]}